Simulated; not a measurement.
{"material": "amorphous SiO₂/largely crystalline HfO₂ with an oxide layer of 50% Pb and 50% Sr", "family": "dipole layers between amorphous silica and largely crystalline hafnia", "design": {"dopant": "Sr", "codopant": "Pb", "share": 50}, "added_cations_1e14_per_cm2": {"Pb": 3.63, "Sr": 3.63}, "method": "Learned potentials made this structure. NEP89 quenched the two films, and PET-MAD relaxed them, and then, with every mass set to 25 u, melted the middle of the stack at 5000 K, held it at 3200 K for 4.5 ps, cooled it to 1400 K in 9 ps and then to 100 K, and relaxed it. r²SCAN at 500 eV (PAW, Γ point, dipole correction) then relaxed it for up to 12 steps, towards 0.12 eV/Å. Atoms tagged 0 stayed where the potentials put them, and those tagged 2 moved as one body. The undoped stacks' and crystalline oxides' values were calculated beforehand in the DFT code, with the same PAW files. A threshold shift is the vacuum step of a blank, which is the same stack with a layer of HfO₂, less this stack's.", "check_against_measurements": "This method missed its check: for six elements, differences between mean shifts were 0.32 V off, where 0.25 was allowed and predicting no change gives 0.44. That supports a large change's direction, and not its size. The other quantities are unchecked. No measured shift was compared for Pb. Measured with Sr alone, in other stacks: the most negative of five caps of unknown dose (Kirsch et al., Applied Physics Letters, 2008), whose shifts were 0.25 to 0.6 V in size (Sivasubramani et al., VLSI Symposium 2007).", "limits": "There is no silicon channel, gate metal or fixed charge, and the layer was put at the interface by hand. The potentials have no explicit long-range electrostatics. PET-MAD's energies favour large dipoles more than r²SCAN's do, so it probably exaggerates differences between layers. The slab's free faces can set its gap. The melt's height is fixed by an assumed volume for each oxide, which the added thickness mostly repeats.", "note": "This is one small glass. Its step scatters from glass to glass by 0.6 to 1.2 V, depending on the layer, so only the mean of many is a prediction. A state's shares are as the DFT code divides it among the atoms, and another division would give other shares.", "zero_of_the_shifts": "The blank only adds HfO₂ to HfO₂, which should shift nothing, yet its vacuum step lies 0.26 ± 0.05 V from that of the stack with no layer, for an unknown cause. So the zero of these shifts is unsure by about that much, and those from the blank were mostly more negative than the measured ones.", "threshold_shift_of_all_cells_V": {"mean": -1.064, "standard_error": 0.081, "cells": 126, "mean_from_the_stack_with_no_layer": -0.791}, "r2SCAN": {"vacuum_step_hafnia_less_silica_eV": -0.439, "slab_gap_eV": 3.854, "highest_filled_state_shares": {"O": 0.8, "Si": 0.0, "Hf": 0.03, "Sr": 0.01, "Pb": 0.15}, "lowest_empty_state_shares": {"O": 0.46, "Si": 0.01, "Hf": 0.11, "Sr": 0.05, "Pb": 0.37}, "threshold_shift_V": -0.295, "largest_force_left_eV_per_angstrom": 0.549, "dopants": {"Pb": {"effective_coordination_number": 3.78, "oxygen_bond_angstrom": 2.38, "share_of_its_oxygens_on_Si": 0.27, "share_of_its_oxygens_on_Hf": 0.73}, "Sr": {"effective_coordination_number": 5.11, "oxygen_bond_angstrom": 2.542, "share_of_its_oxygens_on_Si": 0.28, "share_of_its_oxygens_on_Hf": 0.72}}, "Si_O_Si_bridges": 45, "oxygens_on_one_Si": 6, "O_O_bonds": 0}, "structure_from_the_learned_potentials": {"cell_angstrom": [10.5, 10.5, 29.0], "elements": "O O Si O O O O O O O Si O O O Si Si O O Si Si O O Si Si O O Si O Si Si O Si Si Si Si Si O Si Si O Si O Si O O O O O Si O O O O O O Si O O O O O O O Si O O Si O O O O O O Hf Hf Hf O O O Hf O O O O O Hf O O O Hf Hf Hf O O O Hf O O O O O Hf O O O O O O O Hf O O O O Hf O Hf O O Hf Hf O O O Hf O O O O O Hf O Hf Hf Hf Hf O Hf O O O Hf O Hf Sr O O O Pb Pb O O Sr Sr Sr O O O Pb Pb", "tags": "1010001011010010111101101000001110001111111110101111000010000010000101112211222121112211111212222121121221212212111112122111222222211112111222211111111111111111", "positions_angstrom": [[8.666, 8.716, 9.95], [10.096, 2.97, 5.938], [1.998, 10.092, 10.834], [10.276, 7.886, 8.061], [8.275, 9.634, 7.418], [0.673, 5.413, 7.18], [8.401, 5.091, 10.166], [6.567, 9.819, 5.273], [1.25, 6.46, 9.642], [7.773, 0.058, 11.507], [7.968, 6.648, 6.287], [7.148, 4.783, 13.063], [10.433, 0.871, 7.482], [6.603, 4.826, 8.279], [4.864, 7.478, 10.578], [10.237, 1.318, 5.928], [4.674, 3.978, 12.933], [9.492, 1.483, 12.851], [8.232, 1.6, 11.819], [0.648, 4.74, 12.341], [8.426, 7.992, 5.431], [3.37, 0.408, 10.339], [6.189, 3.786, 12.299], [3.906, 7.888, 7.837], [1.362, 6.228, 12.196], [9.047, 0.356, 5.304], [1.273, 0.52, 8.314], [5.052, 3.951, 6.457], [8.095, 9.594, 5.805], [8.754, 8.41, 8.37], [6.062, 4.083, 10.718], [2.07, 6.94, 10.937], [3.296, 1.962, 9.67], [2.573, 0.771, 5.774], [4.541, 2.48, 6.908], [5.128, 10.182, 5.938], [2.168, 8.542, 11.273], [0.11, 0.276, 13.044], [8.572, 9.106, 11.534], [5.096, 8.322, 11.887], [6.816, 5.202, 9.822], [3.623, 6.424, 10.942], [3.312, 3.067, 12.57], [3.361, 2.934, 10.942], [9.898, 4.924, 13.315], [2.347, 10.496, 7.209], [6.886, 2.296, 12.447], [4.578, 6.407, 7.688], [9.406, 3.818, 9.962], [0.219, 4.114, 10.882], [6.19, 6.643, 10.178], [8.71, 2.441, 10.512], [7.896, 7.128, 7.856], [5.435, 1.147, 6.62], [3.135, 2.264, 6.112], [9.962, 4.317, 6.9], [0.542, 0.233, 14.587], [4.354, 2.448, 8.515], [2.32, 7.533, 7.598], [6.473, 6.124, 5.93], [8.878, 5.3, 6.177], [1.109, 0.936, 5.093], [4.278, 8.365, 9.334], [0.96, 6.769, 8.073], [9.624, 3.639, 8.347], [4.681, 8.892, 6.823], [5.628, 5.337, 7.08], [1.833, 1.917, 8.96], [3.78, 10.468, 5.014], [1.386, 0.497, 12.021], [3.458, 1.757, 13.446], [1.026, 10.003, 9.527], [5.749, 5.666, 21.975], [7.004, 2.164, 23.557], [8.608, 3.952, 18.442], [5.869, 2.082, 19.917], [8.472, 5.668, 22.162], [5.75, 2.164, 21.975], [5.712, 0.415, 23.932], [3.587, 7.335, 18.46], [5.71, 7.421, 23.931], [3.445, 3.96, 16.572], [8.07, 3.47, 16.544], [9.957, 5.441, 18.104], [0.457, 3.916, 23.923], [9.588, 7.416, 22.45], [2.082, 2.059, 18.202], [10.234, 7.445, 20.197], [7.276, 5.572, 18.126], [3.253, 0.395, 18.712], [4.836, 9.314, 16.173], [7.006, 9.163, 23.557], [4.562, 0.378, 20.384], [3.224, 2.167, 22.171], [5.752, 9.161, 21.973], [9.587, 3.916, 22.449], [0.458, 0.416, 23.924], [7.08, 7.557, 19.757], [8.474, 9.165, 22.163], [4.591, 3.89, 20.334], [9.005, 6.338, 15.448], [4.336, 7.419, 22.461], [6.277, 6.729, 14.711], [8.153, 7.414, 23.98], [2.899, 3.916, 23.983], [4.568, 7.378, 20.294], [5.711, 3.918, 23.932], [1.785, 0.43, 20.08], [8.151, 3.916, 23.975], [1.749, 9.165, 23.556], [9.758, 3.968, 20.32], [0.457, 7.416, 23.924], [10.302, 9.63, 17.822], [9.802, 2.321, 18.274], [6.073, 5.674, 19.816], [1.756, 3.842, 19.946], [0.601, 2.129, 19.776], [0.5, 5.66, 21.967], [7.08, 3.687, 19.753], [1.75, 5.664, 23.555], [7.006, 5.666, 23.556], [4.005, 7.482, 16.482], [4.792, 9.239, 18.351], [4.616, 2.086, 18.386], [9.587, 0.417, 22.451], [3.222, 9.169, 22.171], [2.898, 0.417, 23.986], [3.222, 5.668, 22.169], [0.497, 2.164, 21.969], [8.153, 0.415, 23.978], [4.338, 0.417, 22.462], [9.789, 0.422, 20.346], [7.923, 6.45, 13.765], [0.444, 9.358, 19.754], [6.052, 9.232, 19.914], [4.338, 3.919, 22.46], [9.956, 9.44, 12.342], [3.304, 3.854, 18.537], [2.228, 8.84, 18.748], [0.499, 9.161, 21.969], [8.47, 2.165, 22.162], [1.751, 2.166, 23.555], [2.896, 7.416, 23.984], [0.573, 5.552, 19.816], [4.127, 6.986, 13.746], [1.908, 3.847, 12.972], [6.999, 0.447, 19.388], [3.157, 10.491, 16.664], [5.064, 10.498, 12.705], [10.014, 4.396, 15.607], [4.206, 9.308, 14.304], [2.173, 5.952, 18.659], [8.402, 0.62, 17.238], [2.346, 2.057, 15.617], [5.803, 4.83, 16.257], [6.679, 9.828, 16.214], [7.957, 7.911, 12.399], [4.721, 5.538, 18.375], [8.509, 7.34, 17.6], [1.247, 9.073, 16.187]]}, "structure_after_r2SCAN": {"cell_angstrom": [10.5, 10.5, 29.0], "elements": "O O Si O O O O O O O Si O O O Si Si O O Si Si O O Si Si O O Si O Si Si O Si Si Si Si Si O Si Si O Si O Si O O O O O Si O O O O O O Si O O O O O O O Si O O Si O O O O O O Hf Hf Hf O O O Hf O O O O O Hf O O O Hf Hf Hf O O O Hf O O O O O Hf O O O O O O O Hf O O O O Hf O Hf O O Hf Hf O O O Hf O O O O O Hf O Hf Hf Hf Hf O Hf O O O Hf O Hf Sr O O O Pb Pb O O Sr Sr Sr O O O Pb Pb", "tags": "1010001011010010111101101000001110001111111110101111000010000010000101112211222121112211111212222121121221212212111112122111222222211112111222211111111111111111", "positions_angstrom": [[8.579, 8.722, 9.936], [10.096, 2.97, 5.938], [2.022, 10.045, 10.816], [10.276, 7.886, 8.061], [8.275, 9.634, 7.418], [0.673, 5.413, 7.18], [8.441, 5.167, 10.133], [6.567, 9.819, 5.273], [1.178, 6.414, 9.628], [7.715, 0.206, 11.403], [7.968, 6.648, 6.287], [6.872, 5.064, 13.243], [10.433, 0.871, 7.482], [6.603, 4.826, 8.279], [4.841, 7.446, 10.586], [10.237, 1.318, 5.928], [4.625, 3.969, 12.955], [9.518, 1.533, 12.743], [8.209, 1.711, 11.788], [0.691, 4.618, 12.268], [8.426, 7.992, 5.431], [3.369, 0.359, 10.289], [6.166, 3.902, 12.367], [3.906, 7.888, 7.837], [1.422, 6.122, 12.167], [9.047, 0.356, 5.304], [1.273, 0.52, 8.314], [5.052, 3.951, 6.457], [8.095, 9.594, 5.805], [8.754, 8.41, 8.37], [6.11, 4.18, 10.783], [2.051, 6.88, 10.877], [3.309, 1.911, 9.66], [2.573, 0.771, 5.774], [4.541, 2.48, 6.908], [5.128, 10.182, 5.938], [2.138, 8.473, 11.234], [0.061, 0.266, 12.936], [8.457, 9.235, 11.474], [5.012, 8.133, 11.992], [6.847, 5.254, 9.812], [3.591, 6.351, 10.798], [3.346, 2.967, 12.555], [3.427, 2.878, 10.932], [9.909, 4.738, 13.17], [2.347, 10.496, 7.209], [6.97, 2.478, 12.556], [4.578, 6.407, 7.688], [9.412, 3.865, 9.94], [0.29, 4.066, 10.776], [6.206, 6.691, 10.136], [8.637, 2.539, 10.473], [7.896, 7.128, 7.856], [5.435, 1.147, 6.62], [3.135, 2.264, 6.112], [9.962, 4.317, 6.9], [0.364, 0.176, 14.501], [4.354, 2.448, 8.515], [2.32, 7.533, 7.598], [6.473, 6.124, 5.93], [8.878, 5.3, 6.177], [1.109, 0.936, 5.093], [4.284, 8.365, 9.338], [0.96, 6.769, 8.073], [9.624, 3.639, 8.347], [4.681, 8.892, 6.823], [5.628, 5.337, 7.08], [1.839, 1.914, 8.956], [3.78, 10.468, 5.014], [1.406, 0.448, 12.011], [3.542, 1.671, 13.431], [1.023, 9.992, 9.518], [5.384, 5.427, 21.72], [6.639, 1.925, 23.302], [8.226, 3.715, 18.178], [5.527, 1.817, 19.659], [8.107, 5.429, 21.907], [5.385, 1.926, 21.72], [5.347, 0.176, 23.676], [3.202, 7.092, 18.197], [5.345, 7.182, 23.676], [3.131, 3.766, 16.366], [7.581, 3.196, 16.336], [9.598, 5.216, 17.878], [0.092, 3.678, 23.668], [9.223, 7.177, 22.195], [1.741, 1.823, 17.952], [9.856, 7.215, 19.902], [6.937, 5.371, 17.912], [2.905, 0.166, 18.461], [4.488, 8.986, 15.86], [6.641, 8.924, 23.302], [4.219, 0.101, 20.111], [2.859, 1.928, 21.916], [5.387, 8.922, 21.718], [9.221, 3.677, 22.194], [0.093, 0.177, 23.669], [6.758, 7.297, 19.615], [8.109, 8.926, 21.908], [4.236, 3.668, 20.074], [8.598, 6.354, 15.263], [3.971, 7.18, 22.206], [5.733, 7.185, 14.933], [7.788, 7.175, 23.725], [2.533, 3.677, 23.728], [4.226, 7.168, 20.039], [5.345, 3.68, 23.677], [1.438, 0.218, 19.836], [7.786, 3.677, 23.72], [1.384, 8.926, 23.302], [9.387, 3.717, 20.061], [0.091, 7.177, 23.669], [9.966, 9.454, 17.587], [9.424, 2.082, 17.996], [5.705, 5.427, 19.583], [1.387, 3.588, 19.708], [0.224, 1.886, 19.509], [0.135, 5.421, 21.712], [6.714, 3.431, 19.495], [1.385, 5.425, 23.3], [6.64, 5.427, 23.301], [3.344, 7.242, 16.206], [4.569, 8.906, 18.002], [4.261, 1.851, 18.15], [9.222, 0.178, 22.196], [2.857, 8.93, 21.916], [2.532, 0.178, 23.731], [2.857, 5.429, 21.914], [0.132, 1.925, 21.714], [7.788, 0.176, 23.723], [3.973, 0.178, 22.207], [9.436, 0.192, 20.096], [7.307, 6.865, 13.884], [0.108, 9.146, 19.505], [5.693, 8.96, 19.672], [3.973, 3.68, 22.205], [9.893, 9.476, 12.197], [2.949, 3.635, 18.322], [1.912, 8.63, 18.548], [0.134, 8.922, 21.714], [8.105, 1.926, 21.908], [1.386, 1.927, 23.3], [2.531, 7.177, 23.729], [0.213, 5.291, 19.588], [3.58, 6.839, 13.604], [1.92, 3.71, 12.918], [6.629, 0.183, 19.081], [2.862, 10.204, 16.449], [5.209, 10.347, 13.119], [9.585, 4.341, 15.324], [3.622, 9.147, 14.1], [1.82, 5.701, 18.468], [7.996, 0.49, 16.881], [2.132, 1.828, 15.415], [5.453, 4.632, 16.016], [6.104, 10.007, 15.446], [7.725, 8.21, 12.461], [4.38, 5.336, 18.118], [8.259, 7.162, 17.664], [0.931, 8.86, 15.939]]}, "run_times": ["melt and quench of 2 cells with the learned potential PET-MAD, 64 runs (160 atoms): 3,573 to 6,079 s each on 4 vCPUs (AMD EPYC, Intel Xeon).", "r²SCAN relaxation, 128 runs (160 atoms): 104 to 586 s each on 16 vCPUs (AMD EPYC, Intel Xeon).", "HSE06 single point, 4 runs (160 atoms): 405 to 635 s each on 16 vCPUs (AMD EPYC)."]}